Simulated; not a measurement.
{"formula": "SrHgF6", "space_group": "R-3m", "property": "effective masses", "method": {"name": "r²SCAN without spin–orbit coupling or phonons, as the bare bands' conductivity masses, averaged over each edge's carriers at 300 K", "program": "The DFT code and BoltzTraP2 26.3.1"}, "notes": ["A carrier's mass is the harmonic mean over directions.", "The distance to the next band is the least at one k-point, among the states within 0.1 eV of the edge.", "Spin–orbit coupling on its heavy atoms can change the masses markedly.", "The moments are held in their order, which a real crystal may have lost at 300 K. Another order, even of nearly the same energy, can halve or double a heavy mass.", "The magnetic cell is 4 times as large as the crystal's primitive cell. That folds the bands, so the next band can be the same one, brought from another wavevector.", "The remaining notes are on the crystal's structure and ground state.", "r²SCAN can choose the wrong magnetic order, or give one to a crystal that really has none."], "caution": "Some of these results are doubtful; see the notes after them.", "structure": {"cell": {"a": 7.335, "c": 7.259}, "sites": [["Sr", "3a", 0, 0, 0], ["Hg", "3b", 0, 0, 0.5], ["F", "18h", 0.1213, 0.8787, 0.6915]], "relaxed_in": "r²SCAN", "starting_structure": "a calculated one from the Alexandria database"}, "values": {"electron_mass_mₑ": 5.7, "electron_masses_by_direction_mₑ": {"in the ab plane": 7.4, "along c": 3.9}, "electron_density_of_states_mass_mₑ": 14, "effective_density_of_conduction_states_at_300_K_per_cm3": 1.3e+21, "distance_to_the_next_conduction_band_of_its_spin_eV": 0.0, "hole_mass_mₑ": 1.7, "hole_masses_by_direction_mₑ": {"in the ab plane": 2.5, "along c": 1.0}, "hole_density_of_states_mass_mₑ": 11, "effective_density_of_valence_states_at_300_K_per_cm3": 9.5e+20, "distance_to_the_next_valence_band_of_its_spin_eV": 0.0}, "ground_state": {"method": "r²SCAN", "program": "dft", "energy_above_hull_meV_per_atom": 55, "magnetic_order": "antiferromagnetic"}, "notes_on_the_results": {"notes": ["The gap of these bands, 1.02 eV, is well under HSE06's, 2.30, so their edges may be other states than the real ones, or have other shapes.", "The remaining notes are on the crystal's structure and ground state.", "At its size, the gap in r²SCAN is typically 20 to 40% too narrow, by our tests, and can be under half the real one."], "on_the_method": {"known_error": "We have no test on magnets or on bands as narrow as its electrons', whose masses depend strongly on the functional, and whose real carriers often hop as small polarons."}}, "run_times": {"this_property": ["r²SCAN single point with band energies, 9 runs (32 atoms, 108 k-points, spin-polarised): from 13 s (bands at 1 k-point) to 3.2 min (bands at 160 k-points) on 16 vCPUs, summing to 15 min.", "BoltzTraP2, band interpolation and Boltzmann transport (32 atoms, 16 bands, 456 irreducible k-points): 18 s on 4 vCPUs (AMD EPYC).", "Together these used 4.1 vCPU-hours."]}}